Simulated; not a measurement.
{"title": "Selective deposition: H₂ [hydrogen] on what MoOCl₄ [tetrachlorooxomolybdenum] leaves on Cu₂O(100) with 5.6 bridging OH per nm² (a model of copper's native oxide)", "notation": "A star marks what is bound to the surface. Where an atom is called the face's, it may be the fragment's.", "series": [{"series": "Selective deposition: H₂ [hydrogen] on what MoOCl₄ [tetrachlorooxomolybdenum] leaves on each surface", "what_changes": "the surface"}, {"series": "Selective deposition: H₂ [hydrogen] on what each precursor leaves on Cu₂O(100) with 5.6 bridging OH per nm² (a model of copper's native oxide)", "what_changes": "the precursor"}, {"series": "Selective deposition: each co-reactant on what MoOCl₄ [tetrachlorooxomolybdenum] leaves on Cu₂O(100) with 5.6 bridging OH per nm² (a model of copper's native oxide)", "what_changes": "the co-reactant"}], "method": {"slab": "The slab was cut from the bulk crystal, with 4 planes of Cu, and an H on each outer O of both sides, so that every Cu is Cu(I) with two bonds. The whole slab was relaxed, and its lower half then held. Three anneals of 1.5 ps from 550 K in r²SCAN+rVV10 found no lower form. It carries the product of the fastest first reaction that was found, O–H* + MoOCl₄ → O–MoOCl₃* + HCl. For this record DFT relaxed all but the 56 held atoms of the slab's 124 (Cu₆₄MoH₁₅O₄₁Cl₃), in a periodic cell of 11.96 by 11.96 Å at 90° (1.43 nm²) that is 27.5 Å high.", "dft": "Plane-wave PAW DFT, with a cutoff of 540 eV (around which the plane waves fade out), the Γ point alone, Gaussian smearing of 0.01 eV and a dipole correction. Each gas is one molecule in a box, at the same cutoff. Structures were converged on r²SCAN+rVV10's own forces, to 0.03 eV/Å unless a doubt says otherwise, by our optimiser, in which a learned potential only chooses the next point. Each energy is then a single point with a search for lower electronic states, magnetic ones included. The values in HSE06-D3(BJ), optB88-vdW and rev-vdW-DF2 are such single points on r²SCAN+rVV10's structures, and not those methods' own minima or saddles. ωB97M-V was run only where r²SCAN+rVV10 gives the slab a gap of over 1.2 eV in all the states concerned.", "search_for_poses": "The bound state is the lowest unreacted one that the searches for reactions met, so only places near the reacting sites were tried.", "search_for_reactions": "The sorts of reaction were chosen by rule, from the molecule's groups and the face's sites. Each was searched with the potential PET-MAD (PET-MAD-S 1.6, learned from r²SCAN without spin), with D3(BJ) added, from many docked starts at a few sites of each kind, by climbing from half-made bonds and by driving them. A second search with a learned potential proposed further paths. DFT followed the likeliest paths of the likeliest sorts, going by their tops and by how firmly their products are held. A product is its own path's, and a lower one may lie at another site. A saddle has a negative curvature in DFT, and was followed down on both sides. No barrier was searched for between the gas, the bound state and a path's own start. A lower path, or another reaction altogether, may exist.", "states": "All of these are r²SCAN+rVV10's, unless a key names another method. An atom's number is its place in the cell, and a bonded neighbour is any atom within about 1.3 times the sum of the covalent radii, which at a saddle can be a mere contact. Energies count from the surface before the step, with any arriving gas far away. An imaginary wavenumber is from DFT's curvature along a direction that the optimiser's model gave, so its size is a lower limit. Atoms' moments are Hirshfeld's. A slab's gap and edges are those of the whole thin slab at its k-points, surface states and underside included, so they aren't the material's own. Where a molecule has no bound empty level, its LUMO is a state of its box. The dipole is the whole cell's, and is positive where its positive end is on top. Lists of vibrations hold the other atoms still, and so can give a smaller imaginary one. Positions are those of the molecule and the atoms that hold it, with the vacuum along +z."}, "known_errors": ["This method's transition states missed our check against measurements: r²SCAN+rVV10 put 18 of 19, mostly of small molecules on silicon and metals, lower against the gas than experiments do, and was off by 0.38 eV on average (76% of their mean size, or 3.7 decades in a rate at 250 °C), and rev-vdW-DF2 by 0.30 eV (59%). A second check judged r²SCAN+rVV10's mean errors by pass marks that we fixed beforehand. Its measurements are mostly of small molecules, and its desorptions mostly of weakly bound ones, near 200 K. The 55 free-energy barriers to desorption from metals were 22% off, mostly too high, which passes, but is no better than guessing one value for all (rev-vdW-DF2 was 30% off, mostly too low, and misses). Without Au and Ag r²SCAN+rVV10's error is 32%, which would miss. The 31 on bare oxides and graphite were 18% off, which passes (rev-vdW-DF2 was 29% off, and misses). The 20 prefactors of desorption were 1.5 decades off, mostly too high, which only just passes, but is no better than guessing one value for all. The 16 free-energy barriers to a first reaction on metals were 26% off, mostly too low, which misses (rev-vdW-DF2 was 26% off, mostly too low, and misses). The 14 free-energy barriers to a layer's decomposition on metals were 51% off, mostly too high, which misses, and is no better than guessing one value for all (rev-vdW-DF2 was 50% off, and misses). The worst was four times too high, in a perfect layer that left its fragments no free site, and 3 more layers gave no value. The 10 chances that a precursor reacts at a collision were 4.2 decades off, too high in 8, which misses, and is no better than guessing one value for all (rev-vdW-DF2 was 4.0 decades off, too high in 8, and misses). About half of those references are our estimates from the dose that saturates a face, whereas the calculation is for its best site. The 12 chances that H₂ or CH₄ reacts at a collision with a metal were 1.6 decades off, too high in 12, which passes (rev-vdW-DF2 was 1.0 decades off, too high in 10, and passes). The 43 full layers' densities were 27% off, which misses. On metals the outcome was right for 42 of 43 molecules that react on heating, and 18 of 27 that leave whole, which misses. Another 5 of its slowest cases hadn't ended. No rate was checked for a precursor of Mo, Ru or Hf, on a native oxide, or for any precursor on a layer.", "In r²SCAN+rVV10, 39 bound states moved by 0.02 eV on average (1% of the binding), and by 0.2 eV at most. The tops of 34 fastest reactions moved by 0.11 eV (11% of the barrier): four were lower by 0.1 to 0.5 eV, and three were higher, the worst by 0.8 and 1.2 eV. Once a slower reaction's top fell by 0.5 eV, which made it the fastest. Both searches share their potentials and their rules for sites, so they can miss the same path.", "Outside the rates, energies are electronic ones, extrapolated to no smearing, with no zero-point, thermal or entropy terms and no spin–orbit coupling. They hold for this slab and coverage, and the slab's size wasn't varied for this case.", "The face is one ideal slab, without steps, defects or impurities other than any that its description names, and it carries one such molecule in each cell.", "These are calculated steps on ideal slabs, and no forecast of whether or where a film grows, even where the methods agree. A rule that we built on such steps called 22 of 50 published cases of selective deposition rightly (44%), where always saying “no selectivity” gets 25."], "doubts": ["A real native oxide is disordered, can have Cu(II) at its top, and has the metal beneath it. This slab has none of those, and no Cu that lacks a bond.", "The fragment is taken as given. By r²SCAN+rVV10 at 250 °C and 10 Pa it forms at 10^4.2 s⁻¹ for each site. That first reaction has doubts of its own.", "Some of these results are doubtful; see the notes after them."], "binding": {"value": {"quantity": "adsorption energy, which is negative where it binds. With its sign turned it's the barrier to desorption, if none lies in the way of adsorption", "eV": {"r²SCAN+rVV10": -0.1, "HSE06-D3(BJ)": -0.12, "optB88-vdW": -0.12, "rev-vdW-DF2": -0.09}, "agreement": "The slab's 4 methods with dispersion agree on the sign, and span 0.03 eV, or 30% of r²SCAN+rVV10's value."}, "held_by": "no bond or hydrogen bond, going by distances", "shortest_distances_Å": {"its H to the face's H": 2.21}, "states": {"the surface alone": {"bonded_neighbours_Å": {"Cu89": "O97 1.83, O76 1.83", "H119": "O104 0.96"}, "bader_charges_e": {"Cu89": 0.61, "H119": 0.58}, "moments_muB": {"cell": 0.0, "Mo120": -0.82}, "gap_eV": {"r²SCAN+rVV10": 0.1, "HSE06-D3(BJ)": 0.43}, "band_edges_from_the_vacuum_eV": {"r²SCAN+rVV10": {"highest_filled": -5.33, "lowest_empty": -5.23}, "HSE06-D3(BJ)": {"highest_filled": -6.03, "lowest_empty": -5.6}}, "dipole_e_Å": -0.93}, "the free molecule": {"bonded_neighbours_Å": {"H125": "H126 0.74", "H126": "H125 0.74"}, "bader_charges_e": {"H125": 0.0, "H126": 0.0}, "homo_lumo_gap_eV": {"r²SCAN+rVV10": 10.91, "HSE06-D3(BJ)": 11.49}}, "the bound molecule": {"bonded_neighbours_Å": {"Cu89": "O97 1.83, O76 1.83", "H119": "O104 0.97", "H125": "H126 0.75", "H126": "H125 0.75"}, "bader_charges_e": {"Cu89": 0.61, "H119": 0.59, "H125": -0.01, "H126": 0.0, "sum over the atoms from the gas": 0.0}, "moments_muB": {"cell": 0.0, "Mo120": -0.82}, "gap_eV": {"r²SCAN+rVV10": 0.1, "HSE06-D3(BJ)": 0.43}, "dipole_e_Å": -0.92}}, "vibrations": {"method": "r²SCAN+rVV10, harmonic, with imaginary wavenumbers written as negative", "moving_atoms": "H2", "zero_point_energy_less_the_reactants_eV": 0.04, "wavenumbers_per_cm": [4330, 340, 173, 127, 105, 62]}, "positions_Å": "O76 14.94 2.98 12.91; Cu89 15.04 4.54 13.87; O97 15.24 5.97 15.00; O104 11.82 2.98 15.00; H119 12.51 2.98 15.68; H125 14.61 3.02 16.46; H126 14.21 2.97 17.09"}, "notes_on_the_binding": ["HSE06-D3(BJ)'s values are less sure, since the program warned of the surface alone and the bound molecule (gap may close)."], "reactions": [{"sort": "transfer of its hydrogen to the fragment's Cl", "equation": "MoOCl₃* + H₂ → MoHOCl₂* + HCl", "reacting_bonds": {"where_the_path's_search_began": "at the grafted Mo, with the molecule's hydrogen going straight to the Cl", "bonds_to_form": ["H126–Cl123", "Mo120–H125"], "bonds_to_break": ["H125–H126"], "bonds_free_to_break_or_stay": ["Mo120–Cl123"]}, "outcome": "One saddle was found on the path.", "values": [{"quantity": "barrier, from the bound molecule to the highest saddle", "eV": {"r²SCAN+rVV10": 1.08, "HSE06-D3(BJ)": 0.98, "optB88-vdW": 1.09, "rev-vdW-DF2": 1.05}, "agreement": "The slab's 4 methods with dispersion span 0.11 eV, or 10% of r²SCAN+rVV10's value."}, {"quantity": "energy of the highest saddle, from the reactants apart", "eV": {"r²SCAN+rVV10": 0.98, "HSE06-D3(BJ)": 0.85, "optB88-vdW": 0.97, "rev-vdW-DF2": 0.96}, "agreement": "The slab's 4 methods with dispersion agree on the sign, and span 0.13 eV, or 13% of r²SCAN+rVV10's value."}, {"quantity": "reaction energy with all the products on the surface, from the reactants apart", "eV": {"r²SCAN+rVV10": 0.97, "HSE06-D3(BJ)": 0.78, "optB88-vdW": 0.94, "rev-vdW-DF2": 0.93}, "agreement": "The slab's 4 methods with dispersion agree on the sign, and span 0.19 eV, or 20% of r²SCAN+rVV10's value."}, {"quantity": "reaction energy with the by-product in the gas, from the reactants apart", "eV": {"r²SCAN+rVV10": 1.3, "HSE06-D3(BJ)": 1.19, "optB88-vdW": 1.28, "rev-vdW-DF2": 1.22}, "agreement": "The slab's 4 methods with dispersion agree on the sign, and span 0.11 eV, or 8% of r²SCAN+rVV10's value."}, {"quantity": "desorption energy of the by-product, which includes the surface's relaxation afterwards, with no barrier searched for", "eV": {"r²SCAN+rVV10": 0.33, "HSE06-D3(BJ)": 0.41, "optB88-vdW": 0.35, "rev-vdW-DF2": 0.28}, "agreement": "The slab's 4 methods with dispersion agree on the sign, and span 0.13 eV, or 39% of r²SCAN+rVV10's value."}], "notes": ["HSE06-D3(BJ)'s values are less sure, since the program warned of the surface before the step, the saddle, the path's end, the adsorbed complex and the surface after the step (gap may close)."], "states": [{"state": "the path's start", "is": "a minimum", "energy_eV": -0.02, "lengths_Å": {"H126–Cl123": 3.42, "Mo120–H125": 3.81, "H125–H126": 0.74, "Mo120–Cl123": 2.34}}, {"state": "the saddle", "is": "a saddle", "energy_eV": 0.98, "lengths_Å": {"H126–Cl123": 1.44, "Mo120–H125": 1.79, "H125–H126": 1.15, "Mo120–Cl123": 3.36}, "angles_deg": {"H125–H126–Cl123": 172, "Mo120–Cl123–H126": 35, "H126–H125–Mo120": 103, "Cl123–Mo120–H125": 49}, "imaginary_wavenumber_per_cm": 47, "bonded_neighbours_Å": {"Mo120": "O121 1.66, O102 1.91, H125 1.79, Cl122 2.41, Cl124 2.41", "Cl123": "H126 1.44", "H125": "Mo120 1.79", "H126": "Cl123 1.44"}, "bader_charges_e": {"Mo120": 2.2, "Cl123": -0.5, "H125": -0.34, "H126": 0.33}, "moments_muB": {"cell": 0.0, "Mo120": -0.82}, "gap_eV": {"r²SCAN+rVV10": 0.1, "HSE06-D3(BJ)": 0.43}, "dipole_e_Å": -0.82}, {"state": "the path's end", "is": "a minimum", "energy_eV": 0.97, "lengths_Å": {"H126–Cl123": 1.35, "Mo120–H125": 1.75, "H125–H126": 1.38, "Mo120–Cl123": 3.56}, "bonded_neighbours_Å": {"Mo120": "O121 1.67, O102 1.92, H125 1.75, Cl124 2.42, Cl122 2.42", "Cl123": "H126 1.35", "H125": "Mo120 1.75", "H126": "Cl123 1.35"}, "bader_charges_e": {"Mo120": 2.18, "Cl123": -0.43, "H125": -0.35, "H126": 0.34}, "moments_muB": {"cell": 0.0, "Mo120": -0.83}, "gap_eV": {"r²SCAN+rVV10": 0.1, "HSE06-D3(BJ)": 0.43}, "dipole_e_Å": -0.83}, {"state": "the surface after the step", "is": "a minimum", "lengths_Å": {"Mo120–H125": 1.7}, "bonded_neighbours_Å": {"Mo120": "O121 1.68, O102 1.93, H125 1.70, Cl124 2.42, Cl122 2.42", "H125": "Mo120 1.70"}, "bader_charges_e": {"Mo120": 2.12, "H125": -0.31}, "moments_muB": {"cell": 0.0, "Mo120": -0.78}, "gap_eV": {"r²SCAN+rVV10": 0.11, "HSE06-D3(BJ)": 0.46}, "band_edges_from_the_vacuum_eV": {"r²SCAN+rVV10": {"highest_filled": -5.12, "lowest_empty": -5.01}, "HSE06-D3(BJ)": {"highest_filled": -5.81, "lowest_empty": -5.35}}, "dipole_e_Å": -0.76, "other_bonds_since_the_reactants": "Cu81–Cu94 and Cu86–Cu91 formed, and Cu85–Cu94 and Cu86–Cu95 parted"}, {"state": "the leaving gas", "is": "a molecule of HCl", "lengths_Å": {"H126–Cl123": 1.28}, "bonded_neighbours_Å": {"Cl123": "H126 1.28", "H126": "Cl123 1.28"}, "bader_charges_e": {"Cl123": -0.29, "H126": 0.29}, "homo_lumo_gap_eV": {"r²SCAN+rVV10": 7.77, "HSE06-D3(BJ)": 8.29}}], "vibrations_at_its_top": {"method": "r²SCAN+rVV10, harmonic, with imaginary wavenumbers written as negative", "moving_atoms": "H3ClMoO2", "zero_point_energy_less_the_reactants_eV": 0.08, "wavenumbers_per_cm": [3720, 1757, 1220, 1027, 1008, 876, 849, 750, 546, 536, 525, 443, 281, 248, 170, 157, 149, 90, 67, 64, -27]}, "positions_Å": {"the saddle": "O102 11.91 8.97 14.75; Mo120 11.62 8.97 16.64; O121 10.04 8.97 17.15; Cl122 12.06 6.60 16.62; Cl123 14.98 8.97 16.65; Cl124 12.06 11.34 16.63; H125 12.78 8.97 18.00; H126 13.81 8.97 17.48", "the surface after the step": "O102 12.62 8.97 14.87; Mo120 11.34 8.97 16.32; O121 9.67 8.96 16.07; Cl122 11.76 6.60 16.52; Cl124 11.76 11.34 16.53; H125 11.74 8.96 17.97"}}, {"sort": "transfer of its hydrogen to the fragment's O", "equation": "MoOCl₃* + H₂ → MoHCl₃(OH)*", "reacting_bonds": {"where_the_path's_search_began": "at the grafted Mo, with the molecule's hydrogen going straight to the O", "bonds_to_form": ["H126–O121", "Mo120–H125"], "bonds_to_break": ["H125–H126"]}, "outcome": "One saddle was found on the path.", "values": [{"quantity": "barrier, from the bound molecule to the highest saddle", "eV": {"r²SCAN+rVV10": 1.59, "HSE06-D3(BJ)": 1.76, "optB88-vdW": 1.66, "rev-vdW-DF2": 1.58}, "agreement": "The slab's 4 methods with dispersion span 0.18 eV, or 11% of r²SCAN+rVV10's value."}, {"quantity": "energy of the highest saddle, from the reactants apart", "eV": {"r²SCAN+rVV10": 1.49, "HSE06-D3(BJ)": 1.64, "optB88-vdW": 1.54, "rev-vdW-DF2": 1.48}, "agreement": "The slab's 4 methods with dispersion agree on the sign, and span 0.16 eV, or 11% of r²SCAN+rVV10's value."}, {"quantity": "reaction energy with all the products on the surface, from the reactants apart", "eV": {"r²SCAN+rVV10": 0.66, "HSE06-D3(BJ)": 0.67, "optB88-vdW": 0.74, "rev-vdW-DF2": 0.73}, "agreement": "The slab's 4 methods with dispersion agree on the sign, and span 0.08 eV, or 12% of r²SCAN+rVV10's value."}], "notes": ["HSE06-D3(BJ)'s values are less sure, since the program warned of the surface before the step, the saddle, the path's end and the adsorbed complex (gap may close, dispersion reference change)."], "states": [{"state": "the saddle", "is": "a saddle", "energy_eV": 1.49, "lengths_Å": {"H126–O121": 1.15, "Mo120–H125": 1.84, "H125–H126": 1.19}, "angles_deg": {"H125–H126–O121": 135, "H126–H125–Mo120": 74}, "imaginary_wavenumber_per_cm": 1311, "bonded_neighbours_Å": {"Mo120": "O121 1.79, O102 1.89, H125 1.84, H126 1.90, Cl124 2.43, Cl122 2.43, Cl123 2.45", "O121": "H126 1.15, Mo120 1.79", "H125": "Mo120 1.84", "H126": "O121 1.15, Mo120 1.90"}, "bader_charges_e": {"Mo120": 2.23, "O121": -0.89, "H125": -0.34, "H126": 0.46, "sum over the atoms from the gas": 0.12}, "moments_muB": {"cell": 0.0, "Mo120": -0.85}, "gap_eV": {"r²SCAN+rVV10": 0.08, "HSE06-D3(BJ)": 0.41}, "dipole_e_Å": -0.86}, {"state": "the path's end", "is": "a minimum", "energy_eV": 0.66, "lengths_Å": {"H126–O121": 0.97, "Mo120–H125": 1.67, "H125–H126": 2.42}, "bonded_neighbours_Å": {"Mo120": "H125 1.67, O102 1.85, O121 1.90, Cl124 2.39, Cl123 2.39, Cl122 2.61", "O121": "H126 0.97, Mo120 1.90", "H125": "Mo120 1.67", "H126": "O121 0.97"}, "bader_charges_e": {"Mo120": 2.12, "O121": -1.07, "H125": -0.2, "H126": 0.58, "sum over the atoms from the gas": 0.38}, "moments_muB": {"cell": 0.0, "Mo120": -0.88}, "gap_eV": {"r²SCAN+rVV10": 0.1, "HSE06-D3(BJ)": 0.41}, "dipole_e_Å": -0.8}]}], "rates": {"about": "Rates are by transition-state theory, from each named method's energies on r²SCAN+rVV10's structures, with a value for each temperature. The spread is the range of the methods' logarithms. rev-vdW-DF2 and optB88-vdW are close kin, so their agreement shows little. Gases are ideal, with their translation, rigid rotation, symmetry number and spin. Calculated vibrations are r²SCAN+rVV10's harmonic ones, of the whole molecule and of the surface's light atoms that it engages. A small imaginary one counts as real, and any under 50 cm⁻¹ is raised to that. Estimated vibrations come from a rule of ours, which turns a gas's rigid motions into soft vibrations and is fitted to calculated ones, so their prefactors are only typical ones. On 919 calculated states, most of them outside that fit, it misses the free energy's thermal part by 12% on average (about 13-fold in a rate at 280 °C), and by far more with bulky ligands, so it's shifted to match a like calculated state where there is one. Where H₂ meets a precursor's fragment, the estimate for a top or an added product is instead the median of the like calculated ones, which misses those by 7% on average. Every site is taken to cover 0.2 nm², to match the calculated one, to ignore its neighbours and to trap each molecule that strikes it while it's empty. Desorption follows from that by detailed balance. “At once” marks a constant over kT/h, about 10¹³ s⁻¹, where this theory fails and no spread is given. A reaction's rate is how fast an unreacted site is converted for good, if that were its only reaction. A product can fall back until its by-product leaves, or until a further step uses it up, which is assumed to take a second. Only the time that a site spends unreacted is counted, so a rate can exceed that step's. The rate includes the wait for a molecule, so it can't exceed the collisions, and methods that all reach that limit may still differ on the barrier. Tunnelling, other conformers and a weakly bound molecule's free gliding are left out, so the spread isn't the whole error. These are single steps on an ideal face, and not rates of growth.", "celsius": [150, 250, 350, 450], "gas_pressure_Pa": 10, "log10_collisions_with_a_site_per_second": [5.3, 5.2, 5.2, 5.1], "the_whole_molecule": {"vibrations": "calculated", "entropy_of_adsorption_J_per_mol_K_at_250_C_and_1_bar": -64, "desorption": {"log10_prefactor_per_second_at_250_C": 12.3, "arrhenius_activation_energy_eV_at_250_C": {"r²SCAN+rVV10": 0.02, "rev-vdW-DF2": 0.01, "optB88-vdW": 0.03, "HSE06-D3(BJ)": 0.04}, "log10_rate_constant_per_second": {"r²SCAN+rVV10": [12.1, 12.2, 12.2, 12.2], "rev-vdW-DF2": [12.3, 12.3, 12.3, 12.3], "optB88-vdW": [12.0, 12.0, 12.1, 12.1], "HSE06-D3(BJ)": [11.9, 12.0, 12.0, 12.1], "spread": [0.4, 0.3, 0.3, 0.2]}}, "log10_share_of_sites_taken_if_it_did_not_react": {"r²SCAN+rVV10": [-6.9, -7.0, -7.0, -7.1], "rev-vdW-DF2": [-7.0, -7.1, -7.1, -7.1], "optB88-vdW": [-6.7, -6.8, -6.9, -6.9], "HSE06-D3(BJ)": [-6.6, -6.8, -6.9, -6.9], "spread": [0.4, 0.3, 0.2, 0.2]}}, "reactions": [{"equation": "MoOCl₃* + H₂ → MoHOCl₂* + HCl", "vibrations": "calculated", "over_its_transition_state_from_the_bound_molecule": {"log10_prefactor_per_second_at_250_C": 9.7, "arrhenius_activation_energy_eV_at_250_C": {"r²SCAN+rVV10": 1.02, "rev-vdW-DF2": 0.99, "optB88-vdW": 1.03, "HSE06-D3(BJ)": 0.91}, "log10_rate_constant_per_second": {"r²SCAN+rVV10": [-2.4, -0.1, 1.5, 2.6], "rev-vdW-DF2": [-2.0, 0.2, 1.7, 2.8], "optB88-vdW": [-2.5, -0.2, 1.4, 2.6], "HSE06-D3(BJ)": [-1.2, 0.9, 2.3, 3.3], "spread": [1.3, 1.1, 0.9, 0.7]}}, "log10_reverse_rate_constant_per_second": {"r²SCAN+rVV10": [12.1, 12.1, 12.1, 12.0], "rev-vdW-DF2": [12.0, 11.9, 11.9, 11.9], "optB88-vdW": [11.9, 11.9, 11.9, 11.9], "HSE06-D3(BJ)": [11.3, 11.4, 11.5, 11.6], "spread": [0.8, 0.7, 0.6, 0.4]}, "desorption_of_its_by_product": {"log10_prefactor_per_second_at_250_C": 14.8, "arrhenius_activation_energy_eV_at_250_C": {"r²SCAN+rVV10": 0.29, "rev-vdW-DF2": 0.24, "optB88-vdW": 0.3, "HSE06-D3(BJ)": 0.37}, "log10_rate_constant_per_second": {"r²SCAN+rVV10": [11.4, 12.0, 12.5, 12.7], "rev-vdW-DF2": [11.9, 12.5, 12.8, 13.1], "optB88-vdW": [11.2, 11.9, 12.3, 12.6], "HSE06-D3(BJ)": [10.4, 11.2, 11.8, 12.2], "spread": [1.5, 1.3, 1.0, 0.9]}}, "log10_chance_that_a_colliding_molecule_reacts_before_it_leaves": {"r²SCAN+rVV10": [-15.4, -12.6, -10.9, -9.7], "rev-vdW-DF2": [-14.6, -12.2, -10.6, -9.5], "optB88-vdW": [-15.2, -12.5, -10.8, -9.6], "HSE06-D3(BJ)": [-14.1, -11.5, -9.9, -8.8], "spread": [1.3, 1.1, 1.0, 0.9]}, "log10_rate_per_site_per_second_if_it_were_the_only_reaction": {"r²SCAN+rVV10": [-10.2, -7.4, -5.7, -4.5], "rev-vdW-DF2": [-9.3, -7.0, -5.4, -4.3], "optB88-vdW": [-10.0, -7.3, -5.6, -4.5], "HSE06-D3(BJ)": [-8.8, -6.3, -4.7, -3.7], "spread": [1.4, 1.1, 1.0, 0.8]}}, {"equation": "MoOCl₃* + H₂ → MoHCl₃(OH)*", "note": "By r²SCAN+rVV10 at 150 °C its product mostly falls back, so its rate rests on the assumed further step, and would be higher if that is quicker.", "vibrations": "calculated and estimated", "over_its_transition_state_from_the_bound_molecule": {"log10_prefactor_per_second_at_250_C": 9.9, "log10_rate_constant_per_second": {"r²SCAN+rVV10": [-8.8, -5.2, -2.8, -1.1], "rev-vdW-DF2": [-8.6, -5.1, -2.7, -1.0], "optB88-vdW": [-9.6, -5.9, -3.3, -1.5], "HSE06-D3(BJ)": [-10.8, -6.8, -4.2, -2.2], "spread": [2.2, 1.7, 1.5, 1.2]}}, "log10_rate_per_site_per_second_if_it_were_the_only_reaction": {"r²SCAN+rVV10": [-20.2, -18.3, -17.1, -16.2], "rev-vdW-DF2": [-21.0, -19.0, -17.6, -16.7], "optB88-vdW": [-21.2, -19.1, -17.8, -16.8], "HSE06-D3(BJ)": [-20.3, -18.4, -17.2, -16.3], "spread": [1.0, 0.8, 0.7, 0.6]}}]}, "notes_on_the_results": {"doubts": ["D3's coefficients for Mo switch near these structures, by a step of about 0.12 eV for each such atom, so HSE06-D3(BJ)'s values are less sure."]}, "run_times": ["r²SCAN+rVV10 relaxation, with the learned potential PET-MAD choosing the steps, 9 runs (124 to 126 atoms): 176 to 1,142 s each on 16 vCPUs (AMD EPYC, Intel Xeon).", "r²SCAN+rVV10 single point, with a search for lower electronic states, 15 runs (124 to 126 atoms): 162 to 951 s each on 16 vCPUs (AMD EPYC, Intel Xeon).", "r²SCAN+rVV10 relaxation of a molecule in the DFT code, with the learned potential PET-MAD choosing the steps, 2 runs (2 atoms): 13 to 83 s each on 8 vCPUs (AMD EPYC, Intel Xeon).", "r²SCAN+rVV10 single point of a molecule in the DFT code, with a search for lower electronic states, 2 runs (2 atoms): 18 to 74 s each on 8 vCPUs (AMD EPYC, Intel Xeon).", "search for the step's paths with the learned potential PET-MAD and D3(BJ), 2 runs (126 atoms): 1,344 to 2,664 s each on 16 vCPUs (AMD EPYC, Intel Xeon).", "first guesses at the step's saddles with the learned potential PET-MAD and D3(BJ), 2 runs (126 atoms): 374 to 442 s each on 16 vCPUs (AMD EPYC, Intel Xeon).", "searches for saddles and their ends with a learned potential, and not DFT, 6 runs (126 atoms): 11 to 68 s each on one shared H100.", "turning groups about their bonds, with no energies, 2 runs: 2 to 4 s each on 4 vCPUs (Intel Xeon).", "checks of the proposed structures with the learned potential PET-MAD and D3(BJ), 2 runs (126 atoms): 198 to 234 s each on 8 vCPUs (AMD EPYC).", "r²SCAN+rVV10 search for saddles and their ends in the DFT code, with the learned potential PET-MAD choosing the steps, 2 runs (126 atoms): 2,147 to 3,022 s each on 32 vCPUs (AMD EPYC).", "anneals by molecular dynamics, and relaxations with a learned potential, and not DFT, 2 runs (124 to 126 atoms): 19 to 74 s each on one shared H100.", "rev-vdW-DF2 single point of a molecule in the DFT code, with a search for lower electronic states, 2 runs (2 atoms): 10 to 40 s each on 8 vCPUs (AMD EPYC, Intel Xeon).", "optB88-vdW single point of a molecule in the DFT code, with a search for lower electronic states, 2 runs (2 atoms): 10 to 39 s each on 8 vCPUs (AMD EPYC, Intel Xeon).", "HSE06-D3(BJ) single point of a molecule in the DFT code, with a search for lower electronic states, 2 runs (2 atoms): 9 to 29 s each on 8 vCPUs (AMD EPYC, Intel Xeon).", "rev-vdW-DF2 single point, with a search for lower electronic states (124 atoms): 152 s on 16 vCPUs (AMD EPYC).", "optB88-vdW single point, with a search for lower electronic states (124 atoms): 262 s on 16 vCPUs (Intel Xeon).", "HSE06-D3(BJ) single point, with a search for lower electronic states (124 atoms): 2,158 s on 16 vCPUs (Intel Xeon).", "rev-vdW-DF2 single points on 4 structures in the DFT code, with a search for lower electronic states (126 atoms): 1,753 s on 16 vCPUs (Intel Xeon).", "optB88-vdW single points on 4 structures in the DFT code, with a search for lower electronic states (126 atoms): 1,610 s on 16 vCPUs (Intel Xeon).", "HSE06-D3(BJ) single points on 4 structures in the DFT code, with a search for lower electronic states (126 atoms): 7,653 s on 16 vCPUs (Intel Xeon).", "rev-vdW-DF2 single points on 3 structures in the DFT code, with a search for lower electronic states (126 atoms): 1,053 s on 16 vCPUs (Intel Xeon).", "optB88-vdW single points on 3 structures in the DFT code, with a search for lower electronic states (126 atoms): 521 s on 16 vCPUs (Intel Xeon).", "HSE06-D3(BJ) single points on 3 structures in the DFT code, with a search for lower electronic states (126 atoms): 2,742 s on 16 vCPUs (Intel Xeon).", "r²SCAN+rVV10 force constants by finite differences in the DFT code, 6 runs (124 to 126 atoms): 923 to 4,474 s each on 16 vCPUs (AMD EPYC, Intel Xeon).", "r²SCAN+rVV10 force constants by finite differences in the DFT code, 2 runs (2 atoms): 25 to 69 s each on 8 vCPUs (AMD EPYC, Intel Xeon)."]}